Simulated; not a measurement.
{"formula": "Rb2US2Br2", "space_group": "I4/mmm", "property": "magnetic ground state among collinear orders", "method": {"name": "r²SCAN+rVV10", "program": "dft", "known_error": "On compounds of Ce, Yb and the actinides in our tests, it told rightly whether a magnet has a net moment or is an antiferromagnet in 29 of 41, and gave moments to 30 of 43 that have no magnetic order. Its competing phases and elements may have used any of our builds. Put on one zero, their energies agreed within 0.13 meV per atom in nine of ten, but about one magnetic run in fifty ended in another state."}, "notes": ["The moments are spins alone, and a site's is that within a sphere whose radius is about 0.4 of its atom's shortest bond.", "A partly filled 5f shell has several states in r²SCAN, and a calculation can end in one that is up to 0.1 eV per atom above the lowest, with another gap and another ranking of the magnetic orders.", "The moments on uranium are the spins alone, without the orbital moment, which opposes the spin and is usually as large or larger. The real moments on uranium, and their order, may be quite different, or they may vanish.", "r²SCAN puts the filled 5f levels of uranium too high and the empty ones too low, so the real gap may be much wider than r²SCAN's."], "caution": "Some of these results are doubtful; see the notes after them.", "values": {"magnetic_order": "antiferromagnetic", "kind_of_order_is_decided_in_this_method": false, "net_moment_μB_per_formula_unit": 0.0, "site_moments_μB": {"U": [1.89, -1.89], "S": [0.06, -0.06, 0.0]}, "list_of_orders_from_another_structure_or_filling": [{"order": "the ground state's order (spins opposed in half of the U–U pairs at 5.26 Å and half at 9.44 Å)", "energy_meV_per_magnetic_atom": -70}, {"order": "spins opposed in all of the U–U pairs at 5.26 Å and half at 9.44 Å", "energy_meV_per_magnetic_atom": -2.5}, {"order": "parallel spins", "energy_meV_per_magnetic_atom": 0}, {"order": "spins opposed in none of the U–U pairs at 5.26 Å and all at 9.44 Å", "energy_meV_per_magnetic_atom": 0.6}]}, "structure": {"cell": {"a": 5.27, "c": 17.279}, "sites": [["Rb", "4e", 0, 0, 0.3659], ["U", "2a", 0, 0, 0], ["S", "4c", 0, 0.5, 0], ["Br", "4e", 0, 0, 0.1684]], "relaxed_in": "r²SCAN+rVV10", "starting_structure": "a calculated one from the Alexandria database"}, "ground_state": {"method": "r²SCAN+rVV10", "program": "dft", "energy_above_hull_meV_per_atom": 72}, "notes_on_the_results": {"notes": ["By their coarse meshes of k-points, the list's energies can be several meV off.", "The magnetic order is undecided, since the lowest states are too close to rank with confidence. One of them has a net moment of 2.0 μB per formula unit, and the values are for another. Spins are opposed in half of the U–U pairs at 5.27 Å and in all at 7.45 Å. The spins form alternating (101) layers, 5.0 Å apart. The pairs that S bridges at over 140° are U–S–U at 5.27 Å (180°), half opposed.", "This is the lowest state found from five collinear starts. The list's distances and energies, per U, are from rougher runs with fewer k-points, on the structure to which parallel spins first relaxed. With the two compared states relaxed and with the full k-points, this state lies 0.8 meV per U below parallel spins. The gap depends on the order: in r²SCAN+rVV10 and on the same k-points, another state, with a net moment of 2.0 μB per formula unit, has a gap that is 0.20 eV narrower. The list leaves out the state without moments, which lies at +1242. In the list, the states at 0 and +0.6 are metals.", "Parallel spins gain 71 meV per U by a distortion that changes the crystal's symmetry, to which an opposed order led, and the comparison allows for that. Much of that gain may come from another filling of the f orbitals, and not from the atoms' moves.", "In its magnetic order, a distortion strains the crystal by up to 0.3% and shifts atoms by up to 0.02 Å, which is averaged out in the structure that is given.", "The list is from before parallel spins gained 71 meV per U, so its differences hold much of that gain, and aren't couplings of the spins.", "Its bands and formation energy have no values with spin–orbit coupling, since the further runs for that didn't find the crystal's gap again, even without the coupling.", "The sizes of their spin moments in μB with the coupling, and in brackets without it, are: U 1.75 (1.86)."]}}